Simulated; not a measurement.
{"formula": "NaTcH2Cl8", "space_group": "C2/m", "property": "plasma frequency and Fermi velocity", "method": {"name": "r²SCAN+rVV10", "program": "The DFT code and BoltzTraP2 26.3.1", "known_error": "In our tests on 28 metals, its plasma frequencies missed the measured ones by 13% in the median and were mostly too high, most of all in the magnets Fe and FeSn, at 1.7 and 2.6 times the measured."}, "notes": ["BoltzTraP2 interpolated the bands from 8836 irreducible k-points. The sums over the Fermi surface are at 300 K, without spin–orbit coupling. The plasma frequency is Drude's, unscreened. All electrons are taken to have one mean free path λ, which isn't calculated. Correlations that make electrons heavier are left out.", "These are the figures of the magnetic order that is given, and can change much with that order.", "The remaining notes are on the crystal's structure and ground state.", "Without a U, r²SCAN+rVV10 can turn an insulating oxide or halide with moments into a metal.", "r²SCAN+rVV10 can give a metal moments that are too large, or that the real one lacks, and can choose the wrong order."], "caution": "Some of these results are doubtful; see the notes after them.", "structure": {"cell": {"a": 9.655, "b": 7.179, "c": 7.694, "beta": 92.55}, "sites": [["Na", "2a", 0, 0, 0], ["Tc", "2c", 0, 0, 0.5], ["H", "4i", 0.2837, 0, 0.8122], ["Cl", "4i", 0.2388, 0, 0.5071], ["Cl", "4i", 0.2904, 0, 0.9812], ["Cl", "8j", 0.0038, 0.2315, 0.7124]], "relaxed_in": "r²SCAN+rVV10", "starting_structure": "a calculated one from the Alexandria database"}, "values": {"plasma_frequency_eV": 0.74, "rms_fermi_velocity_1e5_m_per_s": 1.27, "resistivity_times_mean_free_path_1e-16_ohm_m2": 127, "lowest_plasma_frequency_eV": 0.16, "highest_plasma_frequency_eV": 1.06, "resistivity_times_mean_free_path_along_best_axis_1e-16_ohm_m2": 71.1, "resistivity_times_mean_free_path_along_worst_axis_1e-16_ohm_m2": null, "spin_polarisation_of_current_percent": 100}, "ground_state": {"method": "r²SCAN+rVV10", "program": "dft", "energy_above_hull_meV_per_atom": 34, "magnetic_order": "ferromagnetic", "kind_of_order_is_decided_in_this_method": false}, "notes_on_the_results": {"notes": ["The plasma frequency is 1.06 eV along a, 0.71 along b and 0.16 normal to the ab plane, with a root mean square of 0.74.", "The resistivity times λ is 71.1 × 10⁻¹⁶ Ω m² along a, 112 along b and 1800 normal to the ab plane, with a harmonic mean of 127. A product of over 999 isn't given as a value, since it is only rough, and the k-mesh's noise can make it far too low.", "The mean plasma frequency is 0.74 eV for the majority spin and 0.00 eV for the minority spin, which add in squares. In these sums the two spins have 0.29 and 0.00 states per eV and atom. With one relaxation time, the current's spin polarisation is 100%, in favour of the majority spin.", "A plasma frequency under 0.2 eV may be mostly the k-mesh's noise.", "The remaining notes are on the crystal's structure and ground state.", "The crystal's relaxation began in space group P-1 with 12 atoms in the primitive cell, and ended within 0.03 Å of the higher symmetry of space group C2/m.", "The magnetic order is undecided, since the lowest states are too close to rank with confidence."]}, "run_times": {"this_property": ["r²SCAN+rVV10 single point with band energies, 24 runs (12 atoms, 384 k-points, spin-polarised): from 62 s to 1.8 min (both of those: bands at 320 k-points) on 16 vCPUs (Intel Xeon), summing to 33 min.", "BoltzTraP2, band interpolation and Boltzmann transport, 4 runs (12 atoms, 3 bands): from 2 s (146 irreducible k-points) to 43 s (3,106 irreducible k-points) on 4 vCPUs (AMD EPYC), summing to 52 s.", "BoltzTraP2, band interpolation and Boltzmann transport (12 atoms, 3 bands, 8,836 irreducible k-points): 2.5 min on 32 vCPUs (AMD EPYC).", "Together these used 10 vCPU-hours."]}}